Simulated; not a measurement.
{"formula": "In4GeSb2Te", "space_group": "I-42m", "property": "electronic permittivity and Born charges", "method": {"name": "HSE06 perturbation theory, with the ions held, on the structure from r²SCAN+rVV10", "program": "dft", "known_error": "In our tests of HSE06 on 19 crystals without moments, the electronic permittivity was typically 2% from the measured one, and at worst 35% too low."}, "notes": ["The structure's stability wasn't tested in HSE06.", "The remaining notes are on the crystal's structure and ground state.", "Without spin–orbit coupling, a narrow gap in r²SCAN+rVV10 of a compound of Sb, Te, Hg or Tl can be too wide as well as too narrow.", "With spin–orbit coupling a gap in r²SCAN+rVV10 is usually too narrow, so it needn't be nearer the real one than the gap without."], "caution": "Some of these results are doubtful; see the notes after them.", "structure": {"cell": {"a": 6.442, "c": 12.903}, "sites": [["In", "8i", 0.2283, 0.2283, 0.1225], ["Ge", "2a", 0, 0, 0], ["Sb", "4d", 0, 0.5, 0.25], ["Te", "2b", 0, 0, 0.5]], "relaxed_in": "r²SCAN+rVV10", "starting_structure": "a calculated one from the Materials Project"}, "values": {"electronic_permittivity": null, "refractive_index": null, "principal_refractive_indices": null, "birefringence": null, "reflectance_below_the_gap": null, "electronic_polarisability_Å3_per_formula_unit": null, "electronic_permittivity_tensor": null, "born_charges_e": null}, "ground_state": {"method": "r²SCAN+rVV10", "program": "dft", "energy_above_hull_meV_per_atom": 6, "magnetic_order": "none"}, "notes_on_the_results": {"notes": ["The numbers that follow are only as calculated, and are too unsure to count as results. The response to a field didn't converge with the k-points of our usual mesh, and no finer one was run.", "Electronic permittivity ε∞, with the ions held: 12.42 in the plane of a and b and 12.17 along c, with a mean of 12.34. Well below the gap and above the vibrations, the mean gives a refractive index of 3.512, and the birefringence is 0.035, with the lower index for a field along c.", "Born charges in e, as means over directions: In +2.33 (principal values +2.12, +2.38 and +2.49), Ge −1.12 (principal values −1.29, −1.29 and −0.79), Sb −2.36, Te −3.48 (principal values −3.70, −3.70 and −3.03).", "Where the gap without exact exchange is narrow or closed, as it is here, HSE06's electronic permittivity can be far off.", "Spin–orbit coupling closes the gap in r²SCAN+rVV10, so these values, which leave it out, may be far off."]}, "run_times": {"this_property": ["HSE06 single point (8 atoms, 32 k-points): 17 s on 16 vCPUs (AMD EPYC).", "HSE06 DFPT permittivity and Born charges with their ground state (8 atoms, 32 k-points): 9.4 min on 32 vCPUs (AMD EPYC).", "Together these used 5.1 vCPU-hours."]}}